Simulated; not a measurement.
{"formula": "CaHf7O15", "space_group": "P-1", "property": "orbital make-up of the electronic states", "method": {"name": "r²SCAN, with Löwdin's projections of the states", "program": "our DFT code", "known_error": "In our tests on 61 crystals, our DFT code and VASP agreed within 0.05 eV on a centre and 1 point on a share nine times in ten, but another choice of orbitals often changes a share by 10 to 60% of itself, and typically moves a centre by 0.1 eV, or by 0.3 for an early metal's d and 0.7 for a metal's p."}, "notes": ["Our DFT code projects the states on free atoms' orbitals, made orthogonal by Löwdin's method, and our own script averages over energy, so counts and shares are approximate.", "A shell's centre is the mean energy of the middle 80% of its filled states, over all its element's atoms, and its marks are the means around their 10% and 90% points. Its count includes its share of the bonds, so a formally empty shell has one too.", "What a shell has below the lowest energy that is counted, as in the 2s bands of N, O and F, is left out, so its count can be short.", "Energies are from the valence-band top, and states are counted down to −12 eV. A shell may have gaps between its marks, so its centre is a mean and needn't be a level. Weight in a distant band can pull a mark far out, and the centre too.", "The shares of the highest filled and the lowest empty state are means over any states that are degenerate with them. Those within 0.3 eV can differ, since a flatter band nearby can outweigh that state.", "The rest of the states lies in shells that aren't named, such as most elements' outer s, or in no orbital, as between the atoms. Most metals' empty p shells aren't projected on, so their neighbours' counts and shares take in part of that weight.", "The empty d shell of Ca is projected on for the shares, and not for the counts.", "The d shell of Ca is wide enough to take in part of the neighbours' states, so its weight in the filled states can be too high.", "These states are calculated without spin–orbit coupling, which would split Hf 5d.", "The remaining notes are on the crystal's structure and ground state.", "The gap in r²SCAN is typically 20 to 30% too narrow, by our tests."], "structure": {"cell": {"a": 7.09, "b": 7.469, "c": 10.26, "alpha": 92.96, "beta": 90.2, "gamma": 90.66}, "sites": [["Ca", "2i", 0.005, 0.2736, 0.2438], ["Hf", "2i", 0.0063, 0.234, 0.7395], ["Hf", "2i", 0.242, 0.0217, 0.99], ["Hf", "2i", 0.2412, 0.0274, 0.4768], ["Hf", "2i", 0.2528, 0.4813, 0.512], ["Hf", "2i", 0.2544, 0.4807, 0.9893], ["Hf", "2i", 0.4844, 0.2359, 0.7352], ["Hf", "2i", 0.4976, 0.7743, 0.7615], ["O", "2i", 0.027, 0.9718, 0.1184], ["O", "2i", 0.0341, 0.555, 0.1181], ["O", "2i", 0.0354, 0.9691, 0.6149], ["O", "2i", 0.0434, 0.5587, 0.3884], ["O", "2i", 0.24, 0.2495, 0.6201], ["O", "2i", 0.2478, 0.2385, 0.8635], ["O", "2i", 0.253, 0.8481, 0.3169], ["O", "2i", 0.2729, 0.2596, 0.1066], ["O", "2i", 0.2727, 0.7503, 0.9205], ["O", "2i", 0.2794, 0.2542, 0.3706], ["O", "2i", 0.2802, 0.6515, 0.6679], ["O", "2i", 0.4476, 0.9718, 0.6222], ["O", "2i", 0.4567, 0.5958, 0.4069], ["O", "2i", 0.4725, 0.5493, 0.1257], ["O", "2i", 0.4797, 0.9806, 0.126]], "relaxed_in": "r²SCAN", "starting_structure": "a calculated one from the Open Quantum Materials Database"}, "values": {"filled_shells": {"Hf 5d": {"electrons_per_atom": 1.7, "centre_eV": -3.42, "lower_mark_eV": -4.9, "upper_mark_eV": -1.4}, "O 2p": {"electrons_per_atom": 5.0, "centre_eV": -2.38, "lower_mark_eV": -4.6, "upper_mark_eV": -0.6}}, "shares_within_0.3_eV_of_the_valence_band_top_percent": {"O 2p": 94, "Hf 5d": 3, "Ca 3d": 1, "the rest": 2}, "shares_within_0.3_eV_of_the_conduction_band_bottom_percent": {"Hf 5d": 77, "O 2p": 12, "Ca 3d": 3, "the rest": 8}, "shares_of_the_highest_filled_state_percent": {"O 2p": 96, "Hf 5d": 2, "the rest": 2}, "shares_of_the_lowest_empty_state_percent": {"Hf 5d": 67, "O 2p": 10, "Ca 3d": 2, "the rest": 21}}, "ground_state": {"method": "r²SCAN", "program": "our DFT code", "energy_above_hull_meV_per_atom": 64, "magnetic_order": "none"}, "run_times": {"this_property": ["Our DFT code, r²SCAN single point with density of states, 2 runs (46 atoms, 48 k-points, 384-point k-mesh for the density of states): 21 to 28 min each on 16 vCPUs (Intel Xeon).", "Of these, the runs added for the analysis of the shells (methods run: r²SCAN) used 7.6 vCPU-hours.", "Of these, the runs added for the analysis of the band edges (methods run: r²SCAN) used 5.6 vCPU-hours.", "A calculation may also rest on runs that weren't added for it."]}}